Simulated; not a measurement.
{"formula": "Zr3Co2Ga3", "space_group": "Cmcm", "property": "orbital make-up of the electronic states", "method": {"name": "r²SCAN, with Löwdin's projections of the states", "program": "our DFT code", "known_error": "In our tests on 61 crystals, our DFT code and VASP agreed within 0.05 eV on a centre and 1 point on a share nine times in ten, but another choice of orbitals often changes a share by 10 to 60% of itself, and typically moves a centre by 0.1 eV, or by 0.3 for an early metal's d and 0.7 for a metal's p."}, "notes": ["Our DFT code projects the states on free atoms' orbitals, made orthogonal by Löwdin's method, and our own script averages over energy, so counts and shares are approximate.", "A shell's centre is the mean energy of the middle 80% of its filled states, over all its element's atoms, and its marks are the means around their 10% and 90% points. Its count includes its share of the bonds, so a formally empty shell has one too.", "Energies are from the Fermi level, and states are counted down to −12 eV, or −17 for Zr 4d, Ga 4s and Ga 4p. A shell may have gaps between its marks, so its centre is a mean and needn't be a level. Weight in a distant band can pull a mark far out, and the centre too.", "Densities of states are of both spins, and are converged to about 5%, except beside narrow peaks and in dips. Those at the Fermi level are averaged over about 0.1 eV, so beside a steep edge they take in its tail.", "The rest of the states lies in shells that aren't named, such as most elements' outer s, or in no orbital, as between the atoms. Most metals' empty p shells aren't projected on, so their neighbours' counts and shares take in part of that weight.", "The remaining notes are on the crystal's structure and ground state.", "r²SCAN puts the magnetic metals Cr, Fe and Co too low in energy beside many of their compounds, so one that has been made can seem unstable, most of all where that element is among its competing phases.", "r²SCAN can give a metal moments that are too large, or that the real one lacks, and can choose the wrong order."], "caution": "The crystal's structure or ground state is in some doubt; see the notes after the results.", "values": {"filled_shells": {"Zr 4d": {"electrons_per_atom": 3.0, "centre_eV": -1.95, "lower_mark_eV": -5.4, "upper_mark_eV": -0.4}, "Co 3d": {"electrons_per_atom": 7.8, "centre_eV": -1.9, "lower_mark_eV": -3.1, "upper_mark_eV": -0.6}, "Ga 4s": {"electrons_per_atom": 1.2, "centre_eV": -6.75, "lower_mark_eV": -8.6, "upper_mark_eV": -3.0}, "Ga 4p": {"electrons_per_atom": 2.5, "centre_eV": -2.53, "lower_mark_eV": -5.7, "upper_mark_eV": -0.6}}, "states_at_the_fermi_level_per_eV_per_atom": 0.57, "mean_states_per_eV_per_atom_in_ranges_from_the_fermi_level": {"−1.5 to 0 eV": 1.03, "−0.3 to 0 eV": 0.65, "0 to 0.3 eV": 0.66, "0 to 1.5 eV": 0.64}, "shares_at_the_fermi_level_percent": {"Zr 4d": 44, "Co 3d": 33, "Ga 4p": 17, "Ga 4s": 1, "the rest": 5}, "states_at_the_fermi_level_per_eV_per_atom_of_its_element": {"Zr 4d": 0.67, "Co 3d": 0.76, "Ga 4s": 0.019, "Ga 4p": 0.26}}, "structure": {"cell": {"a": 3.995, "b": 9.874, "c": 13.559}, "sites": [["Zr", "4c", 0, 0.1507, 0.25], ["Zr", "8f", 0, 0.4261, 0.1121], ["Co", "8f", 0, 0.2961, 0.6104], ["Ga", "4c", 0, 0.8596, 0.25], ["Ga", "8f", 0, 0.1292, 0.0347]], "relaxed_in": "r²SCAN", "starting_structure": "a calculated one from the Alexandria database"}, "ground_state": {"method": "r²SCAN", "program": "our DFT code", "energy_above_hull_meV_per_atom": 72, "magnetic_order": "antiferromagnetic"}, "notes_on_the_results": {"notes": ["Within 1.5 eV of the Fermi level the density of states, per eV and atom and averaged over about 0.1 eV, is highest (1.45) at −1.25 eV. It stays above half of that from −2.98 to −0.23 eV, which reaches beyond those 1.5 eV. Within 1.5 eV of the Fermi level it is lowest (0.43) at +1.30 eV.", "The remaining notes are on the crystal's structure and ground state.", "In its magnetic order, a distortion strains the crystal by up to 0.2% and shifts atoms by up to 0.02 Å, which is averaged out in the structure that is given."]}, "run_times": {"this_property": ["Our DFT code, r²SCAN single point with density of states (32 atoms, 105 k-points, 585-point k-mesh for the density of states, spin-polarised): 11 min on 16 vCPUs (Intel Xeon)."]}}